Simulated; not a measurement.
{"formula": "GaRuO4", "space_group": "P2_1/c", "property": "a calculation that gave no result", "of": {"calculation": "a core-hole calculation", "settings": {"element": "O", "functional": "hse06"}}, "method": {"name": "a core-hole calculation in HSE06, for the crystal as relaxed in r²SCAN", "program": "dft"}, "notes": ["The remaining notes are on the crystal's structure and ground state.", "r²SCAN can choose the wrong magnetic order, or give one to a crystal that really has none."], "caution": "The crystal's structure or ground state is in some doubt; see the notes after the results.", "structure": {"cell": {"a": 5.458, "b": 4.537, "c": 5.451, "beta": 113.34}, "sites": [["Ga", "2a", 0, 0, 0], ["Ru", "2d", 0.5, 0, 0.5], ["O", "4e", 0.1587, 0.1931, 0.3536], ["O", "4e", 0.3501, 0.7016, 0.6594]], "relaxed_in": "r²SCAN", "starting_structure": "a calculated one from the Alexandria database"}, "ground_state": {"method": "r²SCAN", "program": "dft", "energy_above_hull_meV_per_atom": 5, "magnetic_order": "antiferromagnetic"}, "notes_on_the_results": {"notes": ["The electrons did not reach self-consistency.", "The remaining notes are on the crystal's structure and ground state.", "Without a U, the gap in r²SCAN of a compound with moments on an open d shell can be several times too narrow.", "The ground state leaves out spin–orbit coupling, which is strong on Ru, and can change or remove the moments, and with them the order and any gap."]}, "run_times": {"this_calculation": ["HSE06 single point (24 atoms, 32 k-points, spin-polarised): 50 s on 16 vCPUs (AMD EPYC).", "PBEsol+U DFPT permittivity and Born charges with their ground state (24 atoms, 144 k-points, further k-points of its own for the field's response, spin-polarised): 3.0 min on 16 vCPUs (AMD EPYC).", "pydefect, image-charge correction: 1 s on 4 vCPUs (AMD EPYC).", "HSE06 ΔSCF core-level binding energy from a ground state and a core-hole run, with its SCF unconverged (96 atoms, 8 k-points, spin-polarised): 1.8 h on 32 vCPUs (AMD EPYC).", "Together these used 58 vCPU-hours."]}}